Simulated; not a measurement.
{"fragment": "Ru(CH3)(CO)2", "formula": "RuC3H3O2", "face": "Ru(0001)", "about": "Part of a network of reactions for the thermal atomic layer deposition of Ru on itself. The slab was cut from the crystal at rev-vdW-DF2's lattice (a = 2.711, c = 4.276 Å), and is 6.4 Å thick, with its lowest 50% of atoms held. In rev-vdW-DF2's tests of this slab with Cl, CO and an adatom, a finer k-mesh than the energies' moved an energy of adsorption by up to 0.01 eV (0.5%), a wider cell (where the site was the same) by 0.01 eV (0.6%), and more held layers by 0.07 eV (3.3%), where the percentages are of those energies' mean size.", "method": "Plane-wave PAW DFT. rev-vdW-DF2 made the structures and vibrations, from starts that learned potentials proposed, and r²SCAN+rVV10, optB88-vdW and RPBE are single points on those structures. optB88-vdW is close kin to rev-vdW-DF2, so their agreement shows little, and RPBE has no dispersion, so it binds large fragments too weakly. A star marks what is adsorbed. Each fragment is alone in its cell on a clean face, where a film that grows is crowded and rough. Energies are electronic, with no zero-point energy unless they say so. The slab is Ru64, with its lowest 32 atoms held, in a cell of 1.02 nm² by 25 Å, with a dipole correction. Its k-mesh is 2×2 shifted for structures and 3×3 shifted for energies, which are extrapolated from a Gaussian smearing of 0.2 eV. Each energy had a search for lower electronic states. rev-vdW-DF2's also tested for a magnet, and the other methods have spin only where it found one. Free molecules and solids were relaxed in rev-vdW-DF2 too, in cells and meshes of their own, and each method has one cutoff for them and the slab. Atoms count as bonded within 1.22 times the sum of their covalent radii plus 0.1 Å, and hollows of different stacking aren't told apart. Wavenumbers are with the slab held still, so by the reduced mass the stretch of a bond to one of its atoms is too low, by up to about half where that atom is much the lighter.", "search": "The learned potential PET-MAD relaxed 112 starts, which were made by docking it at random sites. It then tried 96 changes to the lowest. Another learned potential relaxed 144 more starts. DFT relaxed 5 of the proposed structures.", "known_errors": ["Against 9 binding energies of H, O and small molecules on Ru, Rh and Ir, derived from measurements, the mean absolute error was 0.33 eV (29% of the mean size) in rev-vdW-DF2, 0.49 (43%) in r²SCAN+rVV10, 0.33 (29%) in optB88-vdW and 0.29 (25%) in RPBE. In rev-vdW-DF2, all of them were too strong. RPBE's error is mostly that of NH₃ and two alkanes, which it binds too weakly or not at all. In rev-vdW-DF2, 7 differences between them of over 0.2 eV (0.61 on average) were 25% off, and 100% had the right sign. So rev-vdW-DF2 missed our pass mark (0.2 eV and 25%, with differences under 50% off and 85% right in sign). Trends between faces are barely tested. No measured case had a halogen, a precursor or a large ligand, or was on Mo or a compound.", "In all 26 whole reactions that were checked against tabulated enthalpies (of metal halides, carbonyls and RuO₄), all four methods put the way from the gaseous precursor to the film too far uphill, by a mean 1.6 to 1.9 eV a molecule (47% to 57% of the mean size). Their spread doesn't show this error, and how it's shared among the steps is unknown.", "A random 75 early fragments were searched again, about three times as hard and from another seed. In rev-vdW-DF2 that found a state over 0.1 eV lower (3% of a mean formation energy) in 6 of them, by at most 0.8 eV. The larger ones among them had had about 50 to 65 starts on PET-MAD, where later ones have 112."], "first_starts_that_became_something_else_on_PET-MAD": {"Ru(CH3)(CO)* + CO*": 2, "Ru(CO)2* + CH3*": 2}, "formation_energy_eV": {"reaction": "Ru(solid) + 3 CH4(g) + 2 H2O(g) → Ru(CH3)(CO)2* + 6.5 H2(g)", "rev-vdW-DF2": 3.17, "r²SCAN+rVV10": 3.37, "optB88-vdW": 3.07, "RPBE": 4.51, "range": "1.44 eV, 41% of their mean size (0.30 eV without RPBE)", "signs": "agree"}, "in_rev-vdW-DF2": {"bonded": "Ru to 3 Ru; C to 2 Ru; O to 1 Ru; C to 3 Ru", "bonds_to_the_slab_Å": {"Ru1–Ru(s)": [2.52, 2.56, 2.66], "C6–Ru(s)": [2.12, 2.37], "O7–Ru(s)": [2.24], "C8–Ru(s)": [2.02, 2.09, 2.14]}, "own_bonds_Å": {"Ru1–C2": 2.07, "C2–H3": 1.1, "C2–H4": 1.1, "C2–H5": 1.09, "Ru1–C6": 1.9, "C6–O7": 1.23, "Ru1–O9": 2.23, "C8–O9": 1.25}, "bader_charge_e": -0.84, "bader_charges_e": {"Ru1": 0.55, "C2": -0.22, "H3": 0.03, "H4": 0.03, "H5": 0.02, "C6": 0.52, "O7": -1.08, "C8": 0.4, "O9": -1.07}, "work_function_eV": {"clean": 5.3, "with_it": 5.3}, "d_band_centre_of_the_bonded_atoms_when_clean_eV": -1.46, "largest_move_of_a_slab_atom_Å": 0.13, "wavenumbers_cm-1": "44 92 97 112 123 150 175 181 248 266 288 354 370 397 450 504 511 577 697 1117 1357 1376 1415 1514 2911 2995 3057", "poses_and_their_eV_above_it_on_the_structures_mesh": [["Ru to 3 Ru; C to 2 Ru; O to 1 Ru; C to 3 Ru", 0.0], ["Ru to 3 Ru; C to 3 Ru; C to 1 Ru", 0.09], ["Ru to 3 Ru; C to 1 Ru; C to 3 Ru", 0.11], ["Ru to 4 Ru; C to 3 Ru; O to 1 Ru; C to 1 Ru", 0.13], ["Ru to 3 Ru; C to 1 Ru (×2)", 0.13]], "structure_Å": "Ru1 0.00 0.00 2.06; C2 0.12 0.40 4.09; H3 -0.34 -0.49 4.57; H4 1.20 0.40 4.30; H5 -0.36 1.33 4.42; C6 -1.24 1.41 1.79; O7 -2.28 1.93 2.21; C8 1.38 -2.10 1.38; O9 1.09 -1.87 2.57; Ru(s) -1.46 -0.63 0.05; Ru(s) 1.37 -0.52 0.01; Ru(s) -0.01 1.80 0.11; Ru(s) -2.77 1.83 0.03; Ru(s) -0.08 -2.94 0.06; Ru(s) 2.71 -2.92 0.09"}, "notes_on_the_results": {"doubts": ["It has a ligand that touches its Ru only by another atom than the usual C, which is 2.61 Å away."]}, "run_times": ["a search for a fragment's poses with the learned potential PET-MAD (73 atoms): 1,259 s on 16 vCPUs (Intel Xeon).", "relaxations with a learned potential, and not DFT (73 atoms): 31 s on one shared H100.", "rev-vdW-DF2 relaxation of a slab, 6 runs (64 to 73 atoms): 29 to 568 s each on 16 vCPUs (AMD EPYC, Intel Xeon).", "rev-vdW-DF2 single point on a slab, with a search for lower electronic states, 4 runs (64 to 73 atoms): 18 to 1,161 s each on 16 vCPUs (AMD EPYC, Intel Xeon).", "r²SCAN+rVV10 single point on a slab, with a search for lower electronic states, 2 runs (64 to 73 atoms): 115 to 405 s each on 16 vCPUs (AMD EPYC, Intel Xeon).", "optB88-vdW single point on a slab, with a search for lower electronic states, 2 runs (64 to 73 atoms): 35 to 190 s each on 16 vCPUs (AMD EPYC, Intel Xeon).", "RPBE single point on a slab, with a search for lower electronic states, 2 runs (64 to 73 atoms): 31 to 103 s each on 16 vCPUs (AMD EPYC, Intel Xeon).", "rev-vdW-DF2 force constants of an adsorbate by finite differences in the DFT code, 2 runs (73 atoms): 361 to 452 s each on 16 vCPUs (AMD EPYC)."]}